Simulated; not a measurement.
{"formula": "CoMnO4", "space_group": "P-1", "property": "Bader charges", "method": {"name": "r²SCAN+U (U = 2.3 eV on Co and 1.7 eV on Mn), with Bader's analysis of the density", "program": "our DFT code", "known_error": "In our tests on over 100 crystals, our DFT code's and VASP's mean charges of an element differed by 0.01 e in the median, and by about 0.3 e at most, in perchlorates, where our DFT code's match a calculation with all the electrons."}, "notes": ["Sites are numbered by element in the order of the structure's list, and are given only where an element's atoms differ by 0.05 e or more.", "A Bader charge is not an oxidation state: in a salt it's usually smaller, and in an alloy it also counts how the atoms share the space.", "Our own script averages the atoms' charges, and gives any maximum of the density on a bond between two like atoms of a non-metal or metalloid to those atoms.", "The remaining notes are on the crystal's structure and ground state.", "In our tests on oxides, the gap in r²SCAN with a U missed measured ones by 0.5 eV on average, and was about as often too wide as too narrow.", "r²SCAN+U can choose the wrong magnetic order, or give one to a crystal that really has none.", "With a U, an order of the d orbitals can distort a crystal far more than it really does."], "caution": "The crystal's structure or ground state is in some doubt; see the notes after the results.", "values": {"mean_charges_e": {"Co": 1.73, "Mn": 2.06, "O": -0.95}, "charges_of_unlike_sites_e": {"O1": -0.98, "O2": -0.91}, "mean_basin_volumes_Å3": {"Co": 6.6, "Mn": 6.5, "O": 10.1}}, "structure": {"cell": {"a": 2.861, "b": 4.279, "c": 4.375, "alpha": 89.84, "beta": 89.17, "gamma": 89.18}, "sites": [["Co", "1a", 0, 0, 0], ["Mn", "1h", 0.5, 0.5, 0.5], ["O", "2i", 0.0005, 0.2922, 0.6867], ["O", "2i", 0.4928, 0.797, 0.8189]], "relaxed_in": "r²SCAN+U (U = 2.3 eV on Co and 1.7 eV on Mn)", "starting_structure": "a calculated one from the Materials Project"}, "ground_state": {"method": "r²SCAN+U", "program": "our DFT code", "energy_above_hull_meV_per_atom": 96, "magnetic_order": "antiferromagnetic"}, "notes_on_the_results": {"notes": ["The remaining notes are on the crystal's structure and ground state.", "The crystal's relaxation began in space group Imma with 12 atoms in the primitive cell, and didn't keep that symmetry.", "The pattern of the opposed spins is in doubt, since the order that was lowest in rougher runs seems to lack a change of structure by which the ground state gained."]}, "run_times": {"this_property": ["Our DFT code, r²SCAN+U single point with Bader charges (24 atoms, 384 k-points, spin-polarised): 2.2 min on 16 vCPUs (Intel Xeon)."]}}